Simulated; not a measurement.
{"material": "amorphous Al₅₃B₄₇ oxynitride with 15% N", "nominal_atomic_percent": {"Al": 22.13, "B": 19.62, "N": 8.74, "O": 49.51}, "how_its_cells_were_made": "The learned potential PET-MAD-S 1.6 cooled 6 melts of about 103 atoms (starting temperature 3400 to 3800 K) at 94 to 110 K/ps, with its pressure corrected to DFT's, to 45% of their starting temperature, and then to 300 K in a few ps. VASP, in r²SCAN+rVV10 without spin, then relaxed each glass's atoms and volume at 0 K. Springs kept the hot anions from pairing. So fast a quench leaves more disorder than a real glass has, and the composition may really crystallise or unmix.", "caution": "Some of these results are doubtful; see the notes after them.", "cell": "Number 4 of 6. One cell's values scatter about the glass's.", "atoms_in_the_cell": {"Al": 23, "B": 20, "N": 9, "O": 51}, "structure": {"method": "A learned potential's quench, last relaxed in r²SCAN+rVV10 by our DFT code.", "cubic_cell_side_angstrom": 10.372, "positions_angstrom": {"Al": [[4.83, 6.14, 2.42], [1.43, 8.58, 5.11], [7.66, 4.43, 8.71], [9.04, 7.12, 4.11], [7.13, 1.11, 1.88], [4.27, 9.6, 5.64], [9.8, 9.93, 3.21], [1.96, 2.12, 1.68], [0.27, 9.59, 7.96], [5.58, 4.79, 6.07], [10.27, 7.01, 7.39], [1.74, 2.12, 7.26], [2.89, 6.78, 10.01], [8.57, 1.3, 9.42], [0.23, 5.14, 2.16], [4.58, 2.95, 1.74], [8.81, 1.95, 3.83], [4.32, 10.3, 2.58], [10.15, 7.94, 0.33], [3.02, 6.79, 6.65], [6.8, 9.17, 0.5], [8.26, 6.23, 1.24], [2.8, 1.52, 4.76]], "B": [[6.22, 7.89, 4.22], [0.43, 3.34, 5.11], [0.75, 0.12, 1.32], [6.66, 1.85, 7.85], [1.73, 0.61, 9.48], [1.3, 4.71, 7.04], [0.62, 0.82, 5.13], [5.08, 7.93, 8.69], [1.47, 5.56, 4.64], [2.99, 4.13, 9.99], [2.74, 4.25, 3.18], [6.25, 2.73, 4.18], [9.59, 2.75, 1.16], [5.01, 3.61, 8.38], [8.04, 10.18, 7.4], [8.29, 5.81, 6.4], [2.91, 8.11, 1.45], [6.54, 8.51, 6.63], [6.58, 4.64, 0.75], [4.4, 1.41, 7.19]], "N": [[9.15, 0.16, 8.16], [1.63, 0.52, 8.18], [1.04, 4.58, 5.61], [1.73, 5.25, 3.24], [7.76, 4.92, 0.03], [0.96, 2.12, 5.65], [5.29, 2.25, 7.96], [1.66, 0.68, 0.41], [1.72, 10.37, 4.87]], "O": [[3.83, 7.03, 1.22], [0.66, 0.88, 2.47], [8.51, 2.54, 1.99], [7.68, 2.6, 8.46], [0.45, 8.53, 6.61], [1.46, 6.06, 7.51], [2.24, 5.23, 10.14], [5.78, 7.82, 7.5], [7.13, 5.58, 5.79], [7.81, 8.92, 6.85], [8.71, 5.48, 7.69], [9.68, 2.24, 10.3], [3.1, 9.05, 2.35], [9.07, 5.83, 2.91], [5.89, 8.74, 5.38], [5.7, 3.63, 0.56], [3.12, 8.42, 6.04], [10.26, 9.43, 1.32], [5.98, 4.54, 7.95], [3.81, 7.31, 8.6], [10.14, 6.28, 0.84], [2.52, 2.88, 3.46], [5.91, 9.98, 1.87], [6.38, 5.66, 1.76], [9.28, 6.6, 5.82], [10.31, 8.03, 8.93], [4.02, 4.53, 2.66], [6.96, 0.67, 7.27], [1.91, 8.01, 0.47], [7.44, 0.5, 0.16], [7.38, 2.3, 4.74], [5.59, 8.5, 9.78], [5.15, 7.29, 3.67], [5.97, 2.29, 2.82], [5.39, 3.53, 4.85], [4.53, 0.1, 7.11], [3.85, 4.03, 8.91], [9.86, 3.34, 4.18], [3.38, 2.06, 6.47], [4.08, 5.57, 6.2], [7.5, 7.83, 3.88], [3.7, 1.39, 1.9], [8.27, 0.32, 2.92], [1.34, 3.68, 7.9], [8.15, 7.97, 0.72], [10.29, 8.36, 3.89], [4.26, 0.4, 4.32], [3.01, 3.19, 0.61], [9.7, 0.58, 4.74], [1.76, 6.8, 5.08], [0.38, 3.43, 1.59]]}}, "density": {"method": "The volume that VASP's r²SCAN+rVV10 gave after the learned potential's quench.", "known_error": "It was 4% from the measured density (root mean square) in 45 oxide glasses and dense films.", "g_per_cm3": 2.65}, "thermal_conductivity": {"method": "Calculated by the harmonic theory of Allen and Feldman, in r²SCAN+rVV10 without spin, by our plane-wave PAW DFT code. That relaxed the cell's atoms again at its volume, to 0.003 eV/Å, and found its force constants by perturbation theory, at 500 eV and Γ. They were interpolated to 4×4×4 wavevectors, with the long-ranged forces of the Born charges. A mode's diffusivity sums its couplings to the others by the heat flux, and we gave that sum's delta function a Gaussian's standard deviation of 1.7 meV, which is four spacings of the lower half of the modes. The modes have Bose–Einstein statistics, and the structure is frozen at every temperature. Anharmonicity, the long free paths of sound waves, any electrons' heat and a film's interfaces are left out.", "known_error": "It usually reads low, and it failed its check on films. For about 55 bulk oxide glasses at room temperature, it gave a median 0.8 of the measured value, and 0.65 to 1.1 for eight in ten. About a quarter of those were measured as diffusivities, which we multiplied by our own heat capacities. For 19 oxide and nitride films the median was 0.8 too, but that range was 0.5 to 1.6, and it predicted the changes between one laboratory's films no better than assuming none. In–Zn and In–Ga–Zn oxides read 0.45 to 0.75, and no oxide of Hf or Zr could be checked. Other temperatures are nearly unchecked, and the cold values can be much lower still, as Si₃N₄'s was at 100 K.", "at_300_k_w_per_m_k": 1.0, "along_x_y_and_z_at_300_k_w_per_m_k": [0.994, 1.1, 0.913], "by_temperature_w_per_m_k": {"100 K": 0.429, "150 K": 0.643, "200 K": 0.802, "250 K": 0.918, "300 K": 1.0, "400 K": 1.12, "500 K": 1.19, "600 K": 1.23}}, "dielectric_response": {"method": "Perturbation theory in r²SCAN+rVV10 by our DFT code, on a shifted 2×2×2 mesh, with the ions' part from the harmonic modes at Γ. One soft mode can dominate that part in a cell.", "known_error": "These weren't themselves checked against measurements. In 356 oxide cells both constants were a median 2% above those of a method in VASP, whose static constant erred by about 25% against measured oxides. That one was 1.6 to 1.8 times too high for five of nine films with much La or Zr, and only 0.4 to 0.6 of the four highest measured constants, those of Nb₂O₅, SrTa₂O₆, LaLuO₃ and a bismuth borate.", "electronic_dielectric_constant": 2.76, "static_dielectric_constant": 6.76, "mean_born_charges_e": {"Al": 2.81, "B": 2.1, "N": -1.96, "O": -1.74}}, "notes_on_the_results": {"caution": ["In this cell, as last relaxed in r²SCAN+rVV10 by our DFT code, boron has only two neighbours within 2 Å at 1 of 20 sites. The learned potential's fast quench often leaves such atoms, which a real glass needn't have. In r²SCAN+rVV10, cells with them typically have a harmonic mode at 1,800 to 2,100 cm⁻¹, which cells without them lack."]}, "run_times": ["r²SCAN+rVV10 relaxation, perturbation theory with a field and Allen–Feldman sums in our DFT code (103 atoms): 361 s on 16 vCPUs (AMD EPYC)."]}